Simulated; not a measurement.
{"film": "amorphous In–Ga–Zn oxide (In:Ga:Zn = 2:3:1)", "defect": "two H in an oxygen vacancy", "method": "Plane-wave PAW DFT in VASP 6.6.1, with the potentials In_d, Ga_d_GW, Zn, O and H, at 450 eV, in a periodic amorphous cell of about 72 metal atoms, made self-consistent at the one k-point (¼, ¼, ¼). Each run begins with a rough one in PBEsol, which in a charged cell gives a BRMIX warning, as it starts from neutral atoms. Every run is a single point at a structure that r²SCAN relaxed in our DFT code, in a cell that a learned potential had quenched. A defect's structure is a minimum from a search about one site. It needn't be the lowest there, nor its charge the stable one. The cell has one defect for about 100 O, and a uniform background cancels any charge. Its O are matched to the perfect film's by the least movement, which also names any vacant site, and a distance from the defect is from the nearest of that site and its H. r²SCAN and LAK are meta-GGAs, and HSE06 is a screened hybrid. A shift is a core electron's binding energy, as XPS sees it, less its element's mean in the perfect cell. An initial-state shift has no hole, and is that of the depth of r²SCAN's 1s level, for the metals too. A shift with the hole comes from the cost in total energy of taking an electron from one atom's O 1s, In 3d, Ga 2p or Zn 2p shell and out of the cell, while the valence electrons relax, without spin, and the atoms and the other core electrons are held. That cost less the 1s level's depth is set against its mean over eight O, or two atoms of that metal, drawn at random from the perfect cell, and the difference is added to the initial-state shift. A defect's cell is aligned with the perfect one on the levels of the half of the atoms that lie furthest from the defect. The atoms described are any hydroxyl's O, the nearest metal to any H on metal and, where electrons are trapped, the nearby metal or pair of metals whose spheres gain most s electrons in r²SCAN. Beside an H, those must also match the metals that hold the electrons in our DFT code. If that leaves no O or no metal, the most changed one is added, which is that within 4 Å whose 1s level the defect moves most, up or down. In, Ga and Zn count as bonded to O within 2.65, 2.35 and 2.5 Å, and to H within 2.45, 2.2 and 2.25, and H to O within 1.3.", "film's_making": "The film is modelled by 8 cubic, periodic and stoichiometric cells of 174 atoms, with no surface and no hydrogen of their own. A learned potential cooled each from a melt, at 10 K/ps from 1,900 to 700 K, at no pressure. r²SCAN relaxed the cells to zero pressure, though a cube keeps a shear stress of about 1 GPa, and aged them: it put a vacancy (neutral, and +2) or a proton at each O, or a hydride beside each metal atom, relaxed, undid that and relaxed again, and kept any form that was over 0.04 eV lower with no O–O or metal–metal bond. A wider search can still find lower ones. A sputtered or ALD film isn't made so, and its structure may differ.", "known_errors": "An initial-state shift can have the wrong sign beside a defect: in our first 450 or so defects, r²SCAN's hole added 0.4 to 1.0 eV at a hydroxyl, and took 0.3 to 1.0 eV from a metal with trapped electrons, 0.2 ± 0.1 from a hydride's metal and 0.1 ± 0.2 from an O beside a vacancy. Beside a charged defect that was alone, with no free carriers, the shifts would be roughly 0.2 eV higher for each positive charge and lower for each negative one, which can be 100% of them, and that isn't added. The few drawn atoms leave the zero of the shifts with a hole unsure by about 0.04 eV, or 8% of a shift of 0.5 eV. In five defects' cells, a cutoff of 600 eV or four k-points moved r²SCAN's shifts by at most 0.01 eV, or 2% of their mean size. Between gases, such shifts were within about 5% of those of PySCF with all electrons, though each metal had only two or three gases. No larger cell was tried, and no second code has repeated a film.", "lab_check": "Against hydroxyls' measured O 1s shifts in eight crystalline hydroxides and oxyhydroxides, r²SCAN's were 14% (0.16 eV) off on average, mostly too small, which passes our bar of 25%. LAK's and HSE06's were 12% off. In amorphous InGaZnO₄, ZnGa₂O₄ and ZnAl₂O₄, seven separations of O 1s from a metal's line, less the same in that metal's own oxide, were 92% (0.23 eV) off in r²SCAN, which misses that bar, though the sources themselves scatter by 0.1 to 0.3 eV. The shifts of metal–metal bonds in GaSe and InSe had the right sign and were 33% too small, but are too few for a test. No shift at a vacancy or a hydride was checked.", "series": "XPS shifts: pairs of H in oxygen vacancies in amorphous In–Ga–Zn oxide (In:Ga:Zn = 2:3:1)", "cell": {"name": "cell 7, site 124", "atoms_with_no_defect": "In24 Ga36 Zn12 O102", "side_Å": 12.98, "film's_density_g/cm³": 5.81}, "charge": "0", "hydrogen_is": "two H on metals", "metals_about_the_vacant_site_in_the_perfect_film": "InGa2", "atoms_within_4_Å_of_the_defect_or_described_below,_by_their_numbers_in_this_cell,_xyz_in_Å": "the vacant site: 0.26 1.11 0.02; H 173: 0.00 0.00 0.00; H 174: 0.89 1.97 0.35; Ga 27: -0.16 3.08 0.11; In 19: 0.72 0.19 1.61; Ga 31: 0.37 -0.74 -1.66; O 86: -1.06 -1.79 -1.28; O 126: 2.05 -1.07 -0.85; O 131: 0.29 0.94 -2.45; O 136: 2.89 2.24 1.93; O 172: -0.40 -1.51 2.16; O 145: 0.39 3.77 -1.56; O 144: 0.25 4.42 1.32; O 168: -2.81 -0.29 0.30; O 83: -1.98 2.90 0.19; O 148: -0.33 1.46 2.92; Ga 47: 1.35 2.55 -2.62; O 161: 2.92 1.80 -1.96; In 5: 2.18 4.18 2.10; In 9: -0.92 -2.91 0.61; Ga 53: -2.80 -1.06 -1.32; O 133: 3.18 4.44 0.22; Ga 24: 3.35 0.06 -1.54; O 111: 2.41 -0.39 2.68; O 147: 1.17 -3.44 0.46; Zn 63: -3.37 1.53 0.34; In 7: 4.53 2.45 0.58; O 99: 0.72 -1.40 -3.45; Ga 34: 2.42 -2.92 -0.78; In 8: 2.06 5.33 -1.29; O 171: 4.56 0.52 -0.29", "about_this_form": ["The film doesn't go back once this defect is undone, so its changes include a lasting rearrangement."], "atoms": [{"line": "O 1s of atom 171", "is": "the most changed O within 4 Å", "neighbours_(and_how_many_O_each_metal_has)": "Ga at 1.80 Å (4 O), In at 2.08 Å (5 O), In at 2.12 Å (6 O)", "from_the_defect_Å": 4.0, "in_the_perfect_film": "Ga at 1.92 Å (4 O), Ga at 2.15 Å (5 O), In at 2.17 Å (5 O), In at 2.26 Å (6 O)", "moved_from_there_Å": 0.35, "initial-state_shift_in_r²SCAN_eV": -0.08, "of_which_the_change_from_the_perfect_film_eV": -0.68, "shift_with_the_hole_eV": {"r²SCAN": -0.03, "LAK": -0.03, "HSE06": -0.02}}, {"line": "In 3d of atom 19", "is": "the nearest metal to an H on metal", "neighbours": "O at 2.08, 2.10 and 2.11 Å; H at 1.77 and 2.19 Å; nearest metal Ga at 3.19 Å", "from_the_defect_Å": 1.77, "in_the_perfect_film": "O at 2.07, 2.07, 2.09, 2.11 and 2.33 Å; nearest metal Ga at 3.26 Å", "moved_from_there_Å": 0.47, "initial-state_shift_in_r²SCAN_eV": 0.28, "of_which_the_change_from_the_perfect_film_eV": 0.36, "shift_with_the_hole_eV": {"r²SCAN": 0.07, "LAK": 0.04, "HSE06": 0.1}}, {"line": "Ga 2p of atom 27", "is": "the nearest metal to an H on metal", "neighbours": "O at 1.84, 1.85 and 1.89 Å; H at 1.55 Å; nearest metal Ga at 3.00 Å", "from_the_defect_Å": 1.55, "in_the_perfect_film": "O at 1.83, 1.84, 1.84 and 1.86 Å; nearest metal Ga at 3.02 Å", "moved_from_there_Å": 0.29, "initial-state_shift_in_r²SCAN_eV": 0.21, "of_which_the_change_from_the_perfect_film_eV": 0.11, "shift_with_the_hole_eV": {"r²SCAN": 0.03, "LAK": 0.01, "HSE06": 0.04}}], "other_atoms_within_4_Å": {"columns": "the atom (and its neighbours), its distance from the defect in Å, its initial-state shift in r²SCAN, and the change in that from the perfect film, in eV", "rows": ["Ga 31 (4 O and 1 H, was 5 O) 1.85 0.24 -0.02", "O 86 (InGa2) 2.44 0.27 0.30", "O 126 (Ga3) 2.46 0.73 0.19", "O 131 (Ga3) 2.48 0.16 -0.30", "O 136 (In3, was In4) 2.56 -0.42 -0.48", "O 172 (In2Ga) 2.67 -0.31 0.05", "O 145 (InGa2Zn) 2.68 0.66 0.17", "O 144 (In2Ga) 2.71 0.03 -0.04", "O 168 (GaZn2) 2.84 -0.69 0.13", "O 83 (Ga2Zn) 2.88 0.46 0.16", "O 148 (InGaZn) 2.89 0.08 0.25", "Ga 47 (5 O) 3.06 0.32 -0.01", "O 161 (InGa2) 3.08 0.33 0.00", "In 5 (5 O) 3.10 -0.11 -0.06", "In 9 (6 O) 3.12 0.08 0.34", "Ga 53 (4 O) 3.27 -0.36 0.03", "O 133 (In3Zn) 3.37 0.01 -0.06", "Ga 24 (4 O) 3.61 0.07 -0.26", "O 111 (In2Ga) 3.62 0.00 0.03", "O 147 (InGa2) 3.66 -0.14 0.16", "Zn 63 (4 O) 3.67 -0.15 -0.08", "In 7 (6 O) 3.67 0.23 -0.44", "O 99 (Ga3, was Ga2Zn) 3.79 -0.10 0.46", "Ga 34 (4 O) 3.87 0.11 0.11", "In 8 (6 O) 3.92 0.12 0.10"]}, "initial-state_shifts_in_r²SCAN_of_the_cell's_101_O": {"mean_change_from_the_perfect_film_of_the_16_within_4_Å_eV": 0.02, "greatest_eV": {"here": 0.76, "at_the_same_sites_in_the_perfect_film": 0.7}, "number_over_+0.8_eV": {"here": 0, "at_the_same_sites_in_the_perfect_film": 0}}, "mean_seconds_for_one_hole_on_16_vCPUs,_with_the_last_two_starting_from_r²SCAN's_orbitals": {"the start in PBEsol": 257, "r²SCAN": 390, "LAK": 520, "HSE06": 2603}, "run_times": ["r²SCAN ground state, with core levels and field gradients, in VASP, 2 runs (174 to 175 atoms): 530 to 748 s each on 16 vCPUs (AMD EPYC, Intel Xeon).", "single points with a core hole in r²SCAN, then LAK, then HSE06, in VASP, 3 runs (175 atoms): 3,491 to 4,071 s each on 16 vCPUs (AMD EPYC, Intel Xeon).", "LAK ground state, with core levels and field gradients, in VASP (175 atoms): 915 s on 16 vCPUs (AMD EPYC).", "HSE06 ground state, with core levels and field gradients, in VASP (175 atoms): 2,814 s on 16 vCPUs (AMD EPYC)."]}